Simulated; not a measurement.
{"formula": "Ba3Ac2PuN6", "space_group": "C2/m", "property": "effective masses", "method": {"name": "r²SCAN without spin–orbit coupling or phonons, as the bare bands' conductivity masses, averaged over each edge's carriers at 300 K", "program": "The DFT code and BoltzTraP2 26.3.1", "known_error": "We have no test on magnets or on f bands, whose masses depend strongly on the functional."}, "notes": ["A carrier's mass is the harmonic mean over directions.", "The distance to the next band is the least at one k-point, among the states within 0.1 eV of the edge.", "A density-of-states mass is that of one band with both spins which would hold as many carriers.", "The moments are held in their order, which a real crystal may have lost at 300 K. Another order, even of nearly the same energy, can halve or double a heavy mass.", "In reality an actinide's 5f bands are much changed by spin–orbit coupling and by correlation, which are left out, so the figures for any edge that is made of them are only a rough guide.", "Coordinates of k are in the reciprocal axes of the conventional cell.", "The remaining notes are on the crystal's structure and ground state.", "A partly filled 5f shell has several states in r²SCAN, and a calculation can end in one that is up to 0.1 eV per atom above the lowest, with another gap and another ranking of the magnetic orders.", "r²SCAN puts the filled 5f levels of plutonium too high and the empty ones too low, so the real gap may be much wider than r²SCAN's.", "r²SCAN can choose the wrong magnetic order, or give one to a crystal that really has none."], "caution": "Some of these results are doubtful; see the notes after them.", "structure": {"cell": {"a": 6.64, "b": 11.354, "c": 6.768, "beta": 108.58}, "sites": [["Ba", "2a", 0, 0, 0], ["Ba", "4g", 0, 0.3403, 0], ["Ac", "4h", 0, 0.1633, 0.5], ["Pu", "2d", 0, 0.5, 0.5], ["N", "4i", 0.2599, 0, 0.7316], ["N", "8j", 0.1977, 0.3655, 0.6825]], "relaxed_in": "r²SCAN", "starting_structure": "a calculated one from the Alexandria database"}, "values": {"electron_mass_mₑ": 0.75, "electron_masses_by_direction_mₑ": {"at 15° from [10−1]": 0.5, "at 14° from [101]": 0.89, "along b": 1.1}, "electron_density_of_states_mass_mₑ": 1.2, "effective_density_of_conduction_states_at_300_K_per_cm3": 3.3e+19, "conduction_bottom_at": "zone-boundary point k = (0.5, 0.5, −0.5)", "distance_to_the_next_conduction_band_of_its_spin_eV": 0.21, "distance_to_the_conduction_bottom_of_the_other_spin_eV": 0.02, "hole_mass_mₑ": 0.88, "hole_masses_by_direction_mₑ": {"at 5° from [10−1]": 0.64, "at 4° from [101]": 0.94, "along b": 1.2}, "hole_density_of_states_mass_mₑ": 0.85, "effective_density_of_valence_states_at_300_K_per_cm3": 2e+19, "valence_top_at": "zone-boundary point k = (0.5, 0.5, −0.5)", "distance_to_the_next_valence_band_of_its_spin_eV": 0.39, "distance_to_the_valence_top_of_the_other_spin_eV": 0.4}, "ground_state": {"method": "r²SCAN", "program": "dft", "energy_above_hull_meV_per_atom": 34, "magnetic_order": "ferromagnetic", "kind_of_order_is_decided_in_this_method": false}, "notes_on_the_results": {"notes": ["The gap of these bands, 0.25 eV, is well under HSE06's, 1.00, so their edges may be other states than the real ones, or have other shapes.", "The remaining notes are on the crystal's structure and ground state.", "The ground state's moments on plutonium are the spins alone, without the orbital moments that spin–orbit coupling brings. The real moments on plutonium, and their order, may be quite different, or they may vanish.", "The magnetic order is undecided, since the lowest states are too close to rank with confidence.", "The gap depends on the order: in r²SCAN and on the same k-points, another state, with opposed spins and no net moment, has a gap that is 0.13 eV wider."]}, "run_times": {"this_property": ["r²SCAN single point with band energies, 5 runs (12 atoms, 192 k-points, spin-polarised): from 48 s (bands at 320 k-points) to 2.2 min (bands at 263 k-points) on 16 vCPUs, summing to 7.3 min.", "BoltzTraP2, band interpolation and Boltzmann transport (12 atoms, 8 bands, 571 irreducible k-points): 10 s on 4 vCPUs (AMD EPYC).", "Together these used 2.0 vCPU-hours."]}}